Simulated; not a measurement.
{"formula": "SrVTeO6", "space_group": "P-31c", "property": "magnetic ordering temperature, exchange couplings and magnons", "method": {"name": "r²SCAN fit to collinear orders' energies, with a classical Monte Carlo", "program": "The DFT code and UppASD 6.0.2", "known_error": "On insulators in our tests, it came within a quarter of the measured ordering temperature for 8 of 17, and was mostly too high."}, "notes": ["These values belong to the calculated collinear order, which may well not be the real one, and another order would have others.", "The couplings are from the energies of collinear orders, with the relaxed crystal held. 10 runs were made, in cells of up to 36 atoms. The k-meshes have 40 to 108 points.", "The model leaves out anisotropy, which can hold a collinear order against a small gain.", "The Curie–Weiss temperature is much rougher than an ordering temperature, and can have the wrong sign where couplings compete.", "A coupling's neighbours are the number of such pairs that an atom of its first site has, on average.", "With the same couplings, quantum spins S would have mean-field and Curie–Weiss temperatures (S + 1)/S times as large as these classical ones.", "The values leave out spin–orbit coupling.", "The remaining notes are on the crystal's structure and ground state.", "r²SCAN can choose the wrong magnetic order, or give one to a crystal that really has none."], "caution": "Some of these results are doubtful; see the notes after them.", "structure": {"cell": {"a": 5.165, "c": 10.699}, "sites": [["Sr", "2b", 0, 0, 0], ["V", "2c", "1/3", "2/3", 0.25], ["Te", "2d", "2/3", "1/3", 0.25], ["O", "12i", 0.0004, 0.3881, 0.6487]], "relaxed_in": "r²SCAN", "starting_structure": "a calculated one from the Alexandria database"}, "values": {"neel_temperature_K": null, "mean_field_temperature_K": null, "curie_weiss_temperature_K": -39, "model_keeps_the_order": false, "magnon_bandwidth_meV": null, "mean_spins_with_what_they_induce_μB": {"V": 1.0}, "chief_couplings": [{"pair": "V–V", "distance_Å": 5.16, "neighbours": 6, "spins": "67% opposed", "J_meV": -1.74}, {"pair": "V–V", "distance_Å": 6.12, "neighbours": 6, "spins": "33% opposed", "J_meV": 0.05}, {"pair": "V–V", "distance_Å": 8.01, "neighbours": 6, "spins": "opposed", "J_meV": 0.0}]}, "ground_state": {"method": "r²SCAN", "program": "dft", "energy_above_hull_meV_per_atom": 22, "magnetic_order": "antiferromagnetic"}, "notes_on_the_results": {"notes": ["They are fitted to E = −Σ J e·e over pairs of unit vectors, so a positive J favours parallel spins. There are 3 couplings, out to 8.0 Å, which take in those of longer bonds. The fit misses the energies by 0.00 meV per spin, where those energies span 7.2 meV per spin.", "All of one atom's couplings add up to: V +3.58 meV. In such a sum each counts as positive where it favours this order. In the model, parallel spins lie 6.9 meV per spin above this order, with the structure held.", "Cooled in UppASD, the model ends in a spiral or canted state, 0.83 meV per spin below this order. That gain is 31.6% of the cooled state's energy. In that state the V–V pairs at 5.16 Å that are parallel in this order have a mean cosine of −0.50, and the V–V pairs at 5.16 Å that are opposed in this order have a mean cosine of −0.50.", "In a classical Monte Carlo (UppASD) the cooled state orders at 8.1 K, against 20 K in mean field. Since that state isn't the collinear order that was calculated, neither of its temperatures is given as a value. In two directions or three the order has next to no stiffness against a slow twist, since its couplings are weak there, or cancel. The Monte Carlo's figure then rests on what little holds the order together, and on the shape of the sample that was simulated, so it isn't given as a value. Whether and where the real crystal orders would also depend on quantum fluctuations and on the anisotropy, which is left out.", "The remaining notes are on the crystal's structure and ground state.", "Without a U, the gap in r²SCAN of a compound with moments on an open d shell can be several times too narrow."]}, "run_times": {"this_property": ["r²SCAN single point, 8 runs (36 atoms, spin-polarised): from 11 s (48 k-points) to 46 s (54 k-points) on 16 vCPUs (AMD EPYC), summing to 2.8 min.", "r²SCAN single point, 2 runs (18 atoms, 108 k-points, spin-polarised): 18 to 27 s each on 4 vCPUs (AMD EPYC).", "UppASD, classical Heisenberg Monte Carlo temperature scan with the model's ground state (4 spins and 36 couplings per cell, supercells of some thousands of spins): 98 s on 16 vCPUs (AMD EPYC).", "Together these used 74 vCPU-minutes."]}}